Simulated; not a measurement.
{"formula": "C16H12F4N2", "space_group": "P2_1/c", "property": "effective masses", "method": {"name": "r²SCAN+rVV10 without spin–orbit coupling or phonons, as the bare bands' conductivity masses, averaged over each edge's carriers at 300 K", "program": "The DFT code and BoltzTraP2 26.3.1", "known_error": "We have no test on crystals of molecules, whose masses depend strongly on the functional, and whose real carriers often hop as small polarons."}, "notes": ["A carrier's mass is the harmonic mean over directions.", "The distance to the next band is the least at one k-point, among the states within 0.1 eV of the edge.", "Values are capped at 50 mₑ. A heavier mass is only rough, and the interpolation's noise can make it far too light.", "Coordinates of k are in the reciprocal axes of the conventional cell.", "The remaining notes are on the crystal's structure and ground state.", "In a crystal of molecules, the gap in r²SCAN+rVV10 was typically 35 to 45% narrower than by G₀W₀ in our tests."], "caution": "Some of these results are doubtful; see the notes after them.", "structure": {"cell": {"a": 7.047, "b": 10.424, "c": 10.005, "beta": 118.28}, "sites": [["C", "4e", 0.1096, 0.0237, 0.0609], ["C", "4e", 0.1947, 0.0422, 0.3133], ["C", "4e", 0.2232, 0.6235, 0.0094], ["C", "4e", 0.2429, 0.0014, 0.4656], ["C", "4e", 0.2613, 0.6556, 0.154], ["C", "4e", 0.3088, 0.0928, 0.5815], ["C", "4e", 0.3224, 0.559, 0.2623], ["C", "4e", 0.3464, 0.0669, 0.7272], ["H", "4e", 0.1112, 0.1287, 0.0646], ["H", "4e", 0.189, 0.1465, 0.297], ["H", "4e", 0.2316, 0.5072, 0.5293], ["H", "4e", 0.2384, 0.7539, 0.1799], ["H", "4e", 0.3521, 0.5834, 0.3758], ["H", "4e", 0.3962, 0.1435, 0.8102], ["N", "4e", 0.1597, 0.5344, 0.705], ["F", "4e", 0.1608, 0.7178, 0.9056], ["F", "4e", 0.3402, 0.2136, 0.5481]], "relaxed_in": "r²SCAN+rVV10", "starting_structure": "a measured one from the Crystallography Open Database"}, "values": {"electron_mass_mₑ": 2.8, "electron_masses_by_direction_mₑ": {"at 12° from c": 1.1, "at 12° from the normal to the bc plane": 5.9, "along b": "over 50"}, "electron_density_of_states_mass_mₑ": 6.9, "effective_density_of_conduction_states_at_300_K_per_cm3": 4.5e+20, "conduction_bottom_at": "near k = (0.05, 0, −0.45)", "distance_to_the_next_conduction_band_eV": 0.0, "hole_mass_mₑ": 2.8, "hole_masses_by_direction_mₑ": {"at 6° from c": 1.0, "at 6° from the normal to the bc plane": 13, "along b": "over 50"}, "hole_density_of_states_mass_mₑ": 11, "effective_density_of_valence_states_at_300_K_per_cm3": 9.3e+20, "valence_top_at": "near k = (0.39, 0.03, −0.41)", "distance_to_the_next_valence_band_eV": 0.0}, "ground_state": {"method": "r²SCAN+rVV10", "program": "dft", "energy_above_hull_meV_per_atom": 349, "magnetic_order": "none"}, "notes_on_the_results": {"notes": ["Electrons, whose edge lies at a point near k = (0.05, 0, −0.45): 1.11 mₑ at 12° from c, 5.89 at 12° from the normal to the bc plane and 120 along b, with a harmonic mean of 2.79. Their density-of-states mass, with all bands and valleys, is 6.85 mₑ. At the edge's own wavevector, the next band lies 0.01 eV higher. Among the states within 0.1 eV of the edge, that vertical distance falls to zero.", "Holes, whose edge lies at a point near k = (0.39, 0.03, −0.41): 1.02 mₑ at 6° from c, 12.6 at 6° from the normal to the bc plane and 140 along b, with a harmonic mean of 2.81. Their density-of-states mass, with all bands and valleys, is 11.1 mₑ. At the edge's own wavevector, the next band lies 0.01 eV lower. Among the states within 0.1 eV of the edge, that vertical distance falls to zero.", "HSE06 puts the conduction bottom near k = (0.11, 0.02, −0.44), so the electrons' masses may differ from these.", "HSE06 puts the valence top near k = (0.11, 0.02, −0.44), so the holes' masses may differ from these.", "The remaining notes are on the crystal's structure and ground state.", "Its volume ends 6% smaller than in the measured structure from which it began. The calculation leaves out thermal and zero-point expansion."]}, "run_times": {"this_property": ["r²SCAN+rVV10 single point with band energies, 6 runs (68 atoms, 20 k-points): from 6 s (bands at 2 k-points) to 4.9 min (bands at 320 k-points) on 16 vCPUs, summing to 7.8 min.", "BoltzTraP2, band interpolation and Boltzmann transport (68 atoms, 16 bands, 479 irreducible k-points): 7 s on 4 vCPUs (AMD EPYC).", "Together these used 2.1 vCPU-hours."]}}